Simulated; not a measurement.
{"formula": "Pb2NpTeO8", "space_group": "P2_1/c", "property": "relaxed structure and formation energy", "method": {"name": "r²SCAN", "program": "dft", "known_error": "On compounds of Pa to Cm in our tests, with or without rVV10, it missed over 50 measured formation enthalpies by 0.07 to 0.08 eV per atom and 147 volumes by 2.2% on average."}, "notes": ["A learned potential took the relaxation's first steps, and DFT finished it. No distortion of lower symmetry was looked for, except any that an order of spins or orbitals brings, so the crystal may be unstable against one.", "The values with spin–orbit coupling rest on a further run, with no atom moved and the spins started along c. All the others leave it out. With Pa to Cm we haven't tested the coupling's effect on the formation energy against measurement, and it can differ much between functionals and between programs.", "The hull is built from a list of measured and predicted phases of these elements, in the same method. Most of those were relaxed by a learned potential and then loosely by DFT, which in a few left the potential's cell as it was.", "In our tests the cohesive energies of Th to Cm missed by up to 1 eV per atom.", "Without spin–orbit coupling, which lowers free atoms of Tl, Pb, Bi and Po, the cohesive energy is too high.", "A label such as O1 counts that element's sites, in the structure's order.", "The formation energy is relative to fcc Pb, α-Np, trigonal Te and O₂ molecules.", "Our list of phases has no other structure of this formula, so none was compared.", "A partly filled 5f shell has several states in r²SCAN, and a calculation can end in one that is up to 0.1 eV per atom above the lowest, with another gap and another ranking of the magnetic orders.", "The moments on neptunium are the spins alone, without the orbital moment, which opposes the spin and is usually as large or larger. The real moments on neptunium, and their order, may be quite different, or they may vanish.", "Neptunium has no stable isotope, so this crystal is radioactive.", "With spin–orbit coupling a gap in r²SCAN is usually too narrow, so it needn't be nearer the real one than the gap without.", "r²SCAN can choose the wrong magnetic order, or give one to a crystal that really has none."], "caution": "Some of these results are doubtful; see the notes after them.", "structure": {"cell": {"a": 5.754, "b": 7.787, "c": 7.929, "beta": 90.53}, "sites": [["Pb", "4e", 0.4954, 0.1663, 0.687], ["Np", "2a", 0, 0, 0], ["Te", "2c", 0, 0, 0.5], ["O", "4e", 0.1102, 0.0274, 0.7322], ["O", "4e", 0.1297, 0.7312, 0.9959], ["O", "4e", 0.2922, 0.0653, 0.0639], ["O", "4e", 0.2982, 0.0822, 0.4335]], "relaxed_in": "r²SCAN", "before_relaxation": {"source": "a guess, made by putting other elements into another crystal's structure, and relaxing or resizing it with learned potentials", "space_group": "P2_1/c", "cell": {"a": 5.769, "b": 7.765, "c": 7.893, "beta": 90.42}, "sites": [["Pb", "4e", 0.4948, 0.1684, 0.6885], ["Np", "2a", 0, 0, 0], ["Te", "2c", 0, 0, 0.5], ["O", "4e", 0.1107, 0.0268, 0.7327], ["O", "4e", 0.1296, 0.7311, 0.9954], ["O", "4e", 0.2942, 0.0652, 0.0634], ["O", "4e", 0.2973, 0.0821, 0.4332]]}}, "values": {"formation_energy_eV_per_atom": -1.887, "energy_above_hull_meV_per_atom": 0, "cohesive_energy_eV_per_atom": 4.8, "band_gap_eV": 1.67, "gap_is_direct": true, "least_direct_gap_eV": 1.67, "density_g_per_cm3": 8.48, "volume_Å3_per_atom": 14.8, "magnetic_order": "ferromagnetic", "kind_of_order_is_decided_in_this_method": false, "net_moment_μB_per_formula_unit": 1.0, "formation_energy_with_spin_orbit_eV_per_atom": -1.842, "band_gap_with_spin_orbit_eV": 1.39, "dimensions_of_bonding": 3, "is_polar": false, "nearest_neighbours_Å": {"Np–O": 1.82, "Te–O": 1.91, "Pb–O": 2.39}, "neighbours": {"Pb": "7 O at 2.39 to 3.00 Å [2 more O at 3.31 to 3.39 Å]", "Np": "6 O (2 at 1.82, 2 at 2.22 and 2 at 2.23 Å, the nearest two 180° apart) [NpO₆ octahedron, uneven bonds]", "Te": "6 O (2 at 1.91 and 4 at 1.95 Å) [TeO₆ octahedron, angles 87 to 93°]", "O1 and O2": "1 Te at 1.95 Å, 1 Np at 2.22 to 2.23 Å and 1 Pb at 2.50 to 2.66 Å", "O3": "1 Np at 1.82 Å and 2 Pb at 2.58 and 2.93 Å", "O4": "1 Te at 1.91 Å and 3 Pb (1 at 2.39, 1 at 2.47 and 1 at 3.00 Å)"}, "shortest_distances_of_other_pairs_Å": {"Pb–Pb": 3.94}, "lowest_mixture_of_other_formulas": [{"formula": "PbNpO4", "space_group": "Pbcm", "share_of_atoms": 0.5, "formation_energy_eV_per_atom": -2.509, "structure_is_by_analogy": true}, {"formula": "PbTeO4", "space_group": "C2/c", "share_of_atoms": 0.5, "formation_energy_eV_per_atom": -1.194, "structure_is_from": "OQMD"}], "energy_above_that_mixture_meV_per_atom": -35}, "notes_on_the_results": {"notes": ["The lowest orders that were compared lie within 1 meV per magnetic atom of each other, so in this method the crystal would order only below about 10 K, if at all, unless other pairs of spins couple more strongly.", "Through its 7 O, Pb shares edges with 3 Pb and 2 Te, and corners with 2 Pb, 4 Np and 1 Te. Through its 6 O, Np shares corners with 8 Pb and 4 Te. Through its 6 O, Te shares edges with 4 Pb, and corners with 2 Pb and 4 Np.", "The relaxed crystal is itself among the listed phases, one built by analogy with a form of Pb₂UTeO₈.", "The magnetic order is undecided, since the lowest states are too close to rank with confidence.", "The gap depends on the order: in r²SCAN and on the same k-points, another state, with opposed spins and no net moment, has a gap that is 0.07 eV wider.", "The band gap is direct, at the zone-boundary point k = (0.5, 0.5, −0.5). Both edges of the gap belong to the majority spin. r²SCAN puts the filled 5f levels of neptunium too high and the empty ones too low, so the real gap may be much wider than r²SCAN's, as it was by 1.5 to 2 eV in our tests of three dioxides. Here k is in the reciprocal axes of the conventional cell."]}, "run_times": {"relaxation_and_ground_state": ["The learned potential PET-OMat, first guess at the structure, which DFT may not use (24 atoms): 9 s on 4 vCPUs (AMD EPYC).", "r²SCAN single point, 4 runs (24 atoms): from 36 s (16 k-points, light settings) to 3.1 min (16 k-points, spin-polarised, light settings) on 4 vCPUs (Intel Xeon), summing to 7.7 min.", "r²SCAN single point, 12 runs (spin-polarised): from 18 s to 3.3 min (both of those: 48 atoms, 8 k-points, light settings) on 16 vCPUs, summing to 17 min.", "r²SCAN relaxation (24 atoms, 24 k-points, spin-polarised, 8 steps): 55 s on 16 vCPUs (AMD EPYC).", "r²SCAN single point with band energies, 3 runs (24 atoms, spin-polarised): from 41 s (16 k-points, bands at 21 k-points) to 1.9 min (112 k-points, bands at 27 k-points) on 16 vCPUs (Intel Xeon), summing to 4.5 min.", "r²SCAN+SOC single point with band energies, 2 runs (24 atoms, 16 k-points): 3.6 min (bands at 21 k-points) and 39 min (with a search for the band edges over many further k-points) on 16 vCPUs (Intel Xeon).", "Together these used 18 vCPU-hours."]}}